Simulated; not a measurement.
{"formula": "LaIn2Ge", "space_group": "P4/mmm", "property": "plasma frequency and Fermi velocity", "method": {"name": "r²SCAN", "program": "The DFT code and BoltzTraP2 26.3.1", "known_error": "In our tests on 28 metals, its plasma frequencies missed the measured ones by 13% in the median and were mostly too high, most of all in the magnets Fe and FeSn, at 1.7 and 2.6 times the measured."}, "notes": ["BoltzTraP2 interpolated the bands from 462 irreducible k-points. The sums over the Fermi surface are at 300 K, without spin–orbit coupling. The plasma frequency is Drude's, unscreened. All electrons are taken to have one mean free path λ, which isn't calculated. Correlations that make electrons heavier are left out."], "structure": {"cell": {"a": 4.504, "c": 4.995}, "sites": [["La", "1a", 0, 0, 0], ["In", "2e", 0, 0.5, 0.5], ["Ge", "1c", 0.5, 0.5, 0]], "relaxed_in": "r²SCAN", "starting_structure": "a calculated one from the Alexandria database"}, "values": {"plasma_frequency_eV": 5.89, "rms_fermi_velocity_1e5_m_per_s": 8.51, "resistivity_times_mean_free_path_1e-16_ohm_m2": 13.3}, "ground_state": {"method": "r²SCAN", "program": "dft", "energy_above_hull_meV_per_atom": 51, "magnetic_order": "none"}, "notes_on_the_results": {"notes": ["On their own k-mesh, these sums have 0.46 states per eV and atom at the Fermi level.", "The resistivity times λ is 13.4 × 10⁻¹⁶ Ω m² in the ab plane and 13.0 along c, with a harmonic mean of 13.3.", "The remaining notes are on the crystal's structure and ground state.", "Another structure of this formula, one built by analogy with a form of LaIn₂Pb, in space group P4mm, lies 42 meV per atom below the crystal."]}, "run_times": {"this_property": ["r²SCAN single point with band energies, 5 runs (4 atoms, 432 k-points): from 7 s (bands at 84 k-points) to 17 s (bands at 320 k-points) on 4 vCPUs, summing to 59 s.", "BoltzTraP2, band interpolation and Boltzmann transport, 3 runs (4 atoms, 4 bands): from 9 s (196 irreducible k-points) to 10 s (84 irreducible k-points) on 4 vCPUs (AMD EPYC), summing to 28 s.", "Together these used 5.8 vCPU-minutes."]}}